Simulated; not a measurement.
{"formula": "RbKP3", "space_group": "Fmmm", "property": "electric field gradients and quadrupole couplings", "method": {"name": "r²SCAN+rVV10", "program": "dft", "known_error": "In our tests on 74 crystals, 83 quadrupole couplings of various elements lay typically 10% from the measured ones, and within 25% four times in five, though small ones can be far off."}, "notes": ["The gradients are for atoms at rest. Vzz is the tensor's principal value of largest size. A coupling is the size of eQVzz/h, for the isotope's tabulated quadrupole moment Q (Stone, IAEA, INDC(NDS)-0833, 2021). A site's number counts its element's sites in the structure's order."], "caution": "Some of these results are doubtful; see the notes after them.", "values": {"sites": {"Rb": {"Vzz_1e21_V_per_m2": 2.73, "asymmetry": 0.75, "isotope": "87Rb", "quadrupole_coupling_size_MHz": 8.81, "highest_NQR_line_MHz": 4.81}, "K": {"Vzz_1e21_V_per_m2": 1.36, "asymmetry": 0.45, "Vzz_axis": "along c", "isotope": "39K", "quadrupole_coupling_size_MHz": 1.98, "highest_NQR_line_MHz": 1.02}, "P1": {"Vzz_1e21_V_per_m2": 6.82, "asymmetry": 0.93}, "P2": {"Vzz_1e21_V_per_m2": 6.9, "asymmetry": 0.97}}}, "structure": {"cell": {"a": 8.501, "b": 9.416, "c": 14.841}, "sites": [["Rb", "8f", 0.25, 0.25, 0.25], ["K", "8h", 0, 0.2299, 0], ["P", "8i", 0, 0, 0.355], ["P", "16n", 0.2199, 0, 0.4274]], "relaxed_in": "r²SCAN+rVV10", "starting_structure": "a calculated one, made by putting other elements into a structure from the Materials Project or the Crystallography Open Database and relaxing it with the learned potential PET-OMat"}, "ground_state": {"method": "r²SCAN+rVV10", "program": "dft", "energy_above_hull_meV_per_atom": 0, "magnetic_order": "none"}, "notes_on_the_results": {"notes": ["Where the asymmetry is near 1, Vzz's sign and axis say little.", "The remaining notes are on the crystal's structure and ground state.", "At its size, the gap in r²SCAN+rVV10 is typically 20 to 40% too narrow, by our tests, and can be under half the real one."]}, "run_times": {"this_property": ["r²SCAN+rVV10 single point with electric field gradients (10 atoms, 147 k-points): 22 s on 4 vCPUs (Intel Xeon)."]}}